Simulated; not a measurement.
{"formula": "Rb2Y2TeS3", "space_group": "P3m1", "property": "effective masses", "method": {"name": "r²SCAN+rVV10 without spin–orbit coupling or phonons, as the bare bands' conductivity masses, averaged over each edge's carriers at 300 K", "program": "The DFT code and BoltzTraP2 26.3.1", "known_error": "In our tests against HSE06 with spin–orbit coupling, r²SCAN's mean masses were 8% off for the electrons of 12 semiconductors and 13% off for the holes of nine, which were mostly too light."}, "notes": ["A carrier's mass is the harmonic mean over directions.", "The distance to the next band is the least at one k-point, among the states within 0.1 eV of the edge.", "Spin–orbit coupling on its heavy atoms can change the masses markedly.", "Spin–orbit coupling splits a degenerate valence top, and can make the holes' density-of-states mass lighter.", "Values are capped at 50 mₑ. A heavier mass is only rough, and the interpolation's noise can make it far too light.", "The remaining notes are on the crystal's structure and ground state.", "The gap in r²SCAN+rVV10 is typically 20 to 30% too narrow, by our tests.", "With spin–orbit coupling a gap in r²SCAN+rVV10 is usually too narrow, so it needn't be nearer the real one than the gap without."], "values": {"electron_mass_mₑ": 0.59, "electron_masses_by_direction_mₑ": {"in the ab plane": 0.53, "along c": 0.75}, "electron_density_of_states_mass_mₑ": 1.4, "effective_density_of_conduction_states_at_300_K_per_cm3": 4.2e+19, "conduction_bottom_at": "M", "distance_to_the_next_conduction_band_eV": 0.22, "hole_mass_mₑ": 0.73, "hole_masses_by_direction_mₑ": {"in the ab plane": 0.48, "along c": "over 50"}, "hole_density_of_states_mass_mₑ": 1.9, "effective_density_of_valence_states_at_300_K_per_cm3": 6.5e+19, "valence_top_at": "Γ", "distance_to_the_next_valence_band_eV": 0.0}, "structure": {"cell": {"a": 4.139, "c": 15.72}, "sites": [["Rb", "1a", 0, 0, 0], ["Rb", "1b", "1/3", "2/3", 0.4771], ["Y", "1c", "2/3", "1/3", 0.2385], ["Y", "1c", "2/3", "1/3", 0.7625], ["Te", "1a", 0, 0, 0.6433], ["S", "1a", 0, 0, 0.33], ["S", "1b", "1/3", "2/3", 0.1468], ["S", "1b", "1/3", "2/3", 0.8523]], "relaxed_in": "r²SCAN+rVV10", "starting_structure": "a calculated one from the Open Quantum Materials Database"}, "ground_state": {"method": "r²SCAN+rVV10", "program": "dft", "energy_above_hull_meV_per_atom": 30, "magnetic_order": "none"}, "notes_on_the_results": {"notes": ["Holes, whose edge lies at Γ: 0.48 mₑ in the ab plane and over 67000 along c, with a harmonic mean of 0.73. Their density-of-states mass, with all bands and valleys, is 1.88 mₑ. Two bands meet at the edge, to within 5 meV."]}, "run_times": {"this_property": ["r²SCAN+rVV10 single point with band energies, 2 runs (8 atoms, 72 k-points): 7 s (bands at 1 k-point) and 26 s (bands at 36 k-points) on 4 vCPUs (Intel Xeon).", "r²SCAN+rVV10 single point with band energies, 5 runs (8 atoms, 72 k-points): from 10 s (bands at 148 k-points) to 22 s (bands at 320 k-points) on 16 vCPUs (Intel Xeon), summing to 74 s.", "BoltzTraP2, band interpolation and Boltzmann transport (8 atoms, 4 bands, 499 irreducible k-points): 25 s on 4 vCPUs (AMD EPYC).", "Together these used 24 vCPU-minutes."]}}